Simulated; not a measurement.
{"formula": "Pb2LuAl3O8", "space_group": "Pn-3m", "property": "large polarons", "method": {"name": "r²SCAN, by Fröhlich's model and Feynman's solution of it, from the band masses, the Born charges and the vibrations at Γ", "program": "dft", "known_error": "In our tests on six simple semiconductors and halides, the electrons' coupling lay within 20% of the value that follows from measurements in five (listed by Devreese, arXiv:cond-mat/0004497) and was half of it in CuCl (whose measured phonon we took from memory), and holes, edges of d or f bands and compounds of Pb, Bi or Po weren't tested."}, "notes": ["The values leave out spin–orbit coupling.", "The remaining notes are on the crystal's structure and ground state.", "The gap in r²SCAN is typically 20 to 30% too narrow, by our tests.", "With spin–orbit coupling a gap in r²SCAN is usually too narrow, so it needn't be nearer the real one than the gap without."], "caution": "The crystal's structure or ground state is in some doubt; see the notes after the results.", "values": {"electron_frohlich_coupling": null, "electron_polaron_binding_meV": null, "electron_polaron_mass_m_e": null, "hole_frohlich_coupling": null, "hole_polaron_binding_meV": null, "hole_polaron_mass_m_e": null, "mean_longitudinal_polar_phonon_meV": null}, "structure": {"origin_choice": 2, "cell": {"a": 9.404}, "sites": [["Pb", "8e", 0.3845, 0.3845, 0.3845], ["Lu", "4b", 0, 0, 0], ["Al", "12f", 0.5, 0.25, 0.75], ["O", "8e", 0.1363, 0.1363, 0.1363], ["O", "24k", 0.0901, 0.0901, 0.7654]], "relaxed_in": "r²SCAN", "starting_structure": "a measured one from the Crystallography Open Database"}, "ground_state": {"method": "r²SCAN", "program": "dft", "energy_above_hull_meV_per_atom": 54, "magnetic_order": "none"}, "notes_on_the_results": {"notes": ["A vibration at Γ is imaginary, at 97i cm⁻¹, so the crystal would distort. That vibration's kinetic energy is 97% O. The model can't be solved with that vibration. ε∞, which doesn't depend on the vibrations, is 3.70.", "The remaining notes are on the crystal's structure and ground state.", "The ground state's band edges weren't searched for again with spin–orbit coupling, so its gap with that may be too wide."]}, "run_times": {"this_property": ["r²SCAN DFPT Γ-point phonons, permittivity and Born charges with their ground state (56 atoms, 3×3×3 k-mesh, further k-points of its own for the field's response): 6.0 min on 16 vCPUs (Intel Xeon).", "r²SCAN single point with band energies, 2 runs (56 atoms, 3×3×3 k-mesh, bands at 49 k-points): 55 to 73 s each on 16 vCPUs (Intel Xeon).", "Together these used 2.2 vCPU-hours."]}}